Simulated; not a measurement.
{"material": "amorphous In₅₈Sn₂₆W₁₆ oxide", "nominal_atomic_percent": {"In": 20.21, "O": 65.16, "Sn": 9.06, "W": 5.57}, "how_its_cells_were_made": "The learned potential PET-MAD-S 1.6 cooled 6 melts of about 99 atoms (starting temperature 3300 to 4100 K) at 73 to 90 K/ps, with its pressure corrected to DFT's, to 45% of their starting temperature, and then to 300 K in a few ps. VASP, in r²SCAN+rVV10 without spin, then relaxed each glass's atoms and volume at 0 K. Springs kept the hot anions from pairing. So fast a quench leaves more disorder than a real glass has, and the composition may really crystallise or unmix.", "cells": 6, "density": {"method": "The volume that VASP's r²SCAN+rVV10 gave after the learned potential's quench.", "known_error": "It was 4% from the measured density (root mean square) in 45 oxide glasses and dense films.", "g_per_cm3": 6.82}, "thermal_conductivity": {"method": "Calculated by the harmonic theory of Allen and Feldman, in r²SCAN+rVV10 without spin, by our plane-wave PAW DFT code. That relaxed each cell's atoms again at its volume, to 0.003 eV/Å, and found its force constants by perturbation theory, at 500 eV and Γ. They were interpolated to 4×4×4 wavevectors, with the long-ranged forces of the Born charges. A mode's diffusivity sums its couplings to the others by the heat flux, and we gave that sum's delta function a Gaussian's standard deviation of 1 to 1.1 meV, which is four spacings of the lower half of the modes. The modes have Bose–Einstein statistics, and the structure is frozen at every temperature. Anharmonicity, the long free paths of sound waves, any electrons' heat and a film's interfaces are left out.", "known_error": "It usually reads low, and it failed its check on films. For about 55 bulk oxide glasses at room temperature, it gave a median 0.8 of the measured value, and 0.65 to 1.1 for eight in ten. About a quarter of those were measured as diffusivities, which we multiplied by our own heat capacities. For 19 oxide and nitride films the median was 0.8 too, but that range was 0.5 to 1.6, and it predicted the changes between one laboratory's films no better than assuming none. In–Zn and In–Ga–Zn oxides read 0.45 to 0.75, and no oxide of Hf or Zr could be checked. Other temperatures are nearly unchecked, and the cold values can be much lower still, as Si₃N₄'s was at 100 K.", "numerical_tests": "In tests on three to fourteen oxide cells each, other k-points, a higher cutoff or HSE06 moved the value at 300 K by under 2%. Twice the atoms moved Al₂O₃'s by 2%, and SiO₂'s by −1 ± 8%. VASP's force constants, with our own sum, agreed within 3% in two cells.", "at_300_k_w_per_m_k": 0.706, "its_standard_error_over_the_cells": 0.008, "by_cell_at_300_k_w_per_m_k": {"1": 0.739, "2": 0.709, "3": 0.717, "4": 0.695, "5": 0.698, "6": 0.679}, "thermal_diffusivity_at_300_k_mm2_per_s": 0.296, "by_temperature_w_per_m_k": {"100 K": 0.398, "150 K": 0.52, "200 K": 0.605, "250 K": 0.664, "300 K": 0.706, "400 K": 0.757, "500 K": 0.785, "600 K": 0.802}}, "minimum_thermal_conductivity": {"method": "Cahill and Pohl's formula, for comparison, with the speeds of sound from Voigt's averages of VASP's r²SCAN+rVV10 elastic constants. For those a learned potential proposed how the ions follow a strain.", "known_error": "For about 75 oxides and nitrides, the value at 300 K was a median 1.0 times the measured one, and 0.7 to 1.6 for eight in ten. Such cells' Young's moduli average about a fifth under the measured ones, so the speeds are probably a tenth low.", "longitudinal_and_transverse_speeds_km_per_s": [4.51, 2.33], "at_300_k_w_per_m_k": 0.83, "at_high_temperature_w_per_m_k": 0.91}, "thermodynamics": {"method": "Our harmonic sums over the same r²SCAN+rVV10 modes of our DFT code, at constant volume.", "known_error": "They weren't checked against measurements. They leave out anharmonicity, expansion, the glass transition and the configurational entropy.", "heat_capacity_j_per_g_k": {"100 K": 0.158, "150 K": 0.228, "200 K": 0.281, "250 K": 0.321, "300 K": 0.35, "400 K": 0.388, "500 K": 0.409, "600 K": 0.422}, "vibrational_entropy_at_300_k_j_per_k_and_mole_of_atoms": 21.5, "zero_point_energy_mev_per_atom": 65.8}, "vibrations": {"method": "Our sums over the same harmonic r²SCAN+rVV10 modes and Allen–Feldman diffusivities of our DFT code, with the cells pooled. A participation ratio is 1 where all atoms share a mode's energy equally.", "known_error": "They weren't checked against measurements. In four cells of various glasses, VASP's wavenumbers agreed within about 5 cm⁻¹ (root mean square). So small a cell describes the lowest band poorly, and overstates a localised mode's participation ratio.", "columns": ["per cent of the modes", "their mean diffusivity in mm²/s", "per cent of the conductivity at 300 K", "their mean participation ratio at Γ", "per cent of the infrared intensity at Γ, by the Born charges of every cell"], "by_wavenumber_per_cm": {"0 to 100": [11.8, 0.485, 25.0, 0.26, 1.7], "100 to 200": [20.6, 0.365, 31.7, 0.35, 6.3], "200 to 300": [16.1, 0.24, 15.2, 0.37, 13.5], "300 to 400": [12.9, 0.212, 9.6, 0.28, 17.3], "400 to 500": [11.6, 0.224, 7.9, 0.24, 19.8], "500 to 600": [10.6, 0.218, 5.9, 0.21, 15.7], "600 to 700": [8.3, 0.194, 3.4, 0.16, 11.1], "700 to 800": [4.2, 0.127, 0.9, 0.09, 6.1], "800 to 900": [2.3, 0.095, 0.3, 0.06, 5.9], "900 to 1000": [1.3, 0.027, 0.0, 0.03, 2.3], "1000 to 1100": [0.2, 0.005, 0.0, 0.02, 0.3]}}, "dielectric_response": {"method": "Perturbation theory in r²SCAN+rVV10 by our DFT code, on a shifted 2×2×2 mesh, with the ions' part from the harmonic modes at Γ. One soft mode can dominate that part in a cell, so these are medians over every cell.", "known_error": "These weren't themselves checked against measurements. In 356 oxide cells both constants were a median 2% above those of a method in VASP, whose static constant erred by about 25% against measured oxides. That one was 1.6 to 1.8 times too high for five of nine films with much La or Zr, and only 0.4 to 0.6 of the four highest measured constants, those of Nb₂O₅, SrTa₂O₆, LaLuO₃ and a bismuth borate.", "electronic_dielectric_constant": 4.34, "static_dielectric_constant": 16.9, "mean_born_charges_e": {"In": 3.41, "O": -2.12, "Sn": 4.14, "W": 5.68}}, "run_times": ["r²SCAN+rVV10 relaxation, perturbation theory with a field and Allen–Feldman sums in our DFT code, 6 runs (97 to 101 atoms): 517 to 1,179 s each on 16 vCPUs (AMD EPYC)."]}